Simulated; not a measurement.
{"formula": "TbH2", "space_group": "Fm-3m", "property": "Bader charges", "method": {"name": "r²SCAN, with Bader's analysis of the density", "program": "our DFT code", "known_error": "In our tests on ten compounds of lanthanides with 4f in the core, our DFT code's charge on the lanthanide was 0.03 to 0.08 e higher than VASP's, and no other element's differed by more."}, "notes": ["A Bader charge is not an oxidation state: in a salt it's usually smaller, and in an alloy it also counts how the atoms share the space.", "Our own script averages the atoms' charges, and gives any maximum of the density on a bond between two like atoms of a non-metal or metalloid to those atoms.", "Electrons between the atoms, as in an electride, count as an atom's unless the density has a maximum there.", "The remaining notes are on the crystal's structure and ground state.", "Tb is calculated as trivalent, with its 4f electrons held in the core, so their moment and levels are left out. Its PAW file is pslibrary's, regenerated with an added f projector that was set by agreement with VASP."], "values": {"mean_charges_e": {"Tb": 1.63, "H": -0.81}, "mean_basin_volumes_Å3": {"Tb": 17.6, "H": 9.0}}, "structure": {"cell": {"a": 5.225}, "sites": [["Tb", "4a", 0, 0, 0], ["H", "8c", 0.25, 0.25, 0.25]], "relaxed_in": "r²SCAN", "starting_structure": "a measured one from the Crystallography Open Database"}, "ground_state": {"method": "r²SCAN", "program": "our DFT code", "energy_above_hull_meV_per_atom": 0, "magnetic_order_without_4f_moments": "none"}, "run_times": {"this_property": ["Our DFT code, r²SCAN single point with Bader charges (3 atoms, 18×18×18 k-mesh): 3 s on 4 vCPUs (AMD EPYC)."]}}